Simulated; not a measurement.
{"series": "Loss of PMe3 from MCl2(PMe3) as a neutral molecule, in the gas", "what_changes": "the central atom, M", "about": "These values are gathered from the members' own records, and the series may have further members that aren't given here. A pair of members is compared in the methods that have both. The methods disagree on it if two put it in opposite orders, each by more than any stated margin, and it's otherwise too close to tell if one is within that margin. Signs are counted likewise. A percentage is null where the mean size is within the margin. Agreement between methods doesn't show that they're right.", "quantities": [{"quantity": "the reaction's enthalpy at 298 K, in kJ/mol", "methods_and_checks": ["Single points, in Gaussian bases, on PBE0-D3(BJ) structures, with shared vibrational and spin–orbit terms. CCSD(T) is in a triple-zeta basis, with MP2's correction to quadruple zeta. A member may never have been made. The check that follows covers only the members that are marked as within it. On 25 measured binding enthalpies of neutral ligands (mostly CO on transition metals, and amines and ethers on group 13), ωB97M-V is off by a mean of 13 kJ/mol (12%), and misses the marks that were set beforehand."], "members": [{"member": "CoCl2(PMe3)", "note": "It's within the check. The methods disagree on the spin of CoCl2(PMe3): the broken-symmetry doublet (a mixture of spins, with ⟨S²⟩ = 0.99 in ωB97M-V) is lower in ωB97M(2). Every value is for the quartet.", "ωB97M-V": 118.0, "PBE0-D3(BJ)": 131.7, "r²SCAN-D4": 136.2, "ωB97M(2)": 125.2, "CCSD(T)": 122.7}, {"member": "ZnCl2(PMe3)", "ωB97M-V": 94.0, "PBE0-D3(BJ)": 104.9, "r²SCAN-D4": 105.7, "ωB97M(2)": 97.1, "CCSD(T)": 97.9}, {"member": "SiCl2(PMe3)", "ωB97M-V": 100.3, "PBE0-D3(BJ)": 125.2, "r²SCAN-D4": 119.3, "ωB97M(2)": 102.0, "CCSD(T)": 100.0}, {"member": "GeCl2(PMe3)", "ωB97M-V": 102.5, "PBE0-D3(BJ)": 119.7, "r²SCAN-D4": 116.3, "ωB97M(2)": 104.7, "CCSD(T)": 102.6}, {"member": "SnCl2(PMe3)", "ωB97M-V": 102.8, "PBE0-D3(BJ)": 115.6, "r²SCAN-D4": 111.7, "ωB97M(2)": 103.6, "CCSD(T)": 101.0}], "agreement": {"margin": 4.0, "all methods": {"on_each_member's_sign": {"agree": 5, "disagree": 0}, "on_each_pair's_order": {"agree": 5, "disagree": 0, "too_close_to_tell": 5}}, "PBE0-D3(BJ) against ωB97M-V": {"on_each_member's_sign": {"agree": 5, "disagree": 0}, "on_each_pair's_order": {"agree": 7, "disagree": 0, "too_close_to_tell": 3}, "mean_difference": 15.9, "mean_absolute_difference_as_percent_of_the_mean_size": 15.4, "mean_absolute_difference_in_changes_between_members_as_percent_of_their_mean_size": 64.2}, "r²SCAN-D4 against ωB97M-V": {"on_each_member's_sign": {"agree": 5, "disagree": 0}, "on_each_pair's_order": {"agree": 7, "disagree": 0, "too_close_to_tell": 3}, "mean_difference": 14.3, "mean_absolute_difference_as_percent_of_the_mean_size": 13.8, "mean_absolute_difference_in_changes_between_members_as_percent_of_their_mean_size": 52.9}, "ωB97M(2) against ωB97M-V": {"on_each_member's_sign": {"agree": 5, "disagree": 0}, "on_each_pair's_order": {"agree": 7, "disagree": 0, "too_close_to_tell": 3}, "mean_difference": 3.0, "mean_absolute_difference_as_percent_of_the_mean_size": 2.9, "mean_absolute_difference_in_changes_between_members_as_percent_of_their_mean_size": 28.1}, "CCSD(T) against ωB97M-V": {"on_each_member's_sign": {"agree": 5, "disagree": 0}, "on_each_pair's_order": {"agree": 5, "disagree": 0, "too_close_to_tell": 5}, "mean_difference": 1.32, "mean_absolute_difference_as_percent_of_the_mean_size": 2.1, "mean_absolute_difference_in_changes_between_members_as_percent_of_their_mean_size": 34.1}}}, {"quantity": "the length of the bond that breaks, in Å", "methods_and_checks": ["Relaxed in PBE0-D3(BJ), in the DFT code. On 33 measured gas-phase bond lengths, PBE0-D3(BJ) is off by a mean of 0.009 Å (0.5%), and passes the marks that were set beforehand."], "members": [{"member": "CoCl2(PMe3)", "PBE0-D3(BJ)": 2.354}, {"member": "ZnCl2(PMe3)", "PBE0-D3(BJ)": 2.386}, {"member": "SiCl2(PMe3)", "PBE0-D3(BJ)": 2.363}, {"member": "GeCl2(PMe3)", "PBE0-D3(BJ)": 2.477}, {"member": "SnCl2(PMe3)", "PBE0-D3(BJ)": 2.698}]}]}